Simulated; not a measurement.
{"formula": "CaO2", "space_group": "I4/mmm", "property": "point defect", "of": {"defect": "Ca vacancy"}, "method": {"name": "r²SCAN supercell at one k-point, searched from several starting structures in PBEsol, corrected for its size, and set against HSE06's band edges", "program": "VASP 6.6.1, with our DFT code for the band edges and the permittivity, and pydefect 0.10.1 for the correction", "known_error": "This sort of defect wasn't checked systematically, but donors' levels deeper than 0.1 eV were 0.4 eV from measured ones on average, and anion vacancies' 0.6 eV; formation energies were 0.5 eV off for Schottky and Frenkel pairs, nearly all in halides, and a like calculation of neutral oxygen vacancies was 0.8 eV off."}, "notes": ["Charges from +2 to −2 were calculated, in a supercell of 60 atoms whose images lie 9.9 Å apart. There, at one mean-value k-point, away from Γ, VASP relaxed six defect structures with PBEsol, and then, with r²SCAN, the best at each charge that the defect held. A relaxation stops, often at its first step in the second functional, once it is predicted to gain under 4 meV more in the first or 8 meV in the second, and that gain is counted. One that runs out of steps may have up to 50 meV left. The size correction (after Kumagai and Oba) uses a static permittivity of 11 to 28 by axis.", "The remaining notes are on the crystal's structure and ground state.", "A real form can lie above another if it is made at high pressure or temperature. DFT can also misrank two forms, as r²SCAN puts rutile above anatase, and hcp Co above bcc.", "The gap in r²SCAN is typically 20 to 30% too narrow, by our tests."], "caution": "Some of these results are doubtful; see the notes after them.", "values": {"stable_charges": null, "transition_levels": null, "formation_energy_with_fermi_level_at_valence_band_top_eV": null, "formation_energy_with_fermi_level_in_mid_gap_eV": null}, "structure": {"cell": {"a": 3.268, "c": 6.735}, "sites": [["Ca", "2a", 0, 0, 0], ["O", "4e", 0, 0, 0.389]], "relaxed_in": "r²SCAN", "starting_structure": "a calculated one from the Materials Project"}, "ground_state": {"method": "r²SCAN", "program": "our DFT code", "energy_above_hull_meV_per_atom": 80, "magnetic_order": "none"}, "notes_on_the_results": {"notes": ["The band edges are HSE06's, by our DFT code, 5.0 eV apart. Aligned by the mean electrostatic potential, HSE06's valence-band top lies 0.83 eV below r²SCAN's, and its conduction-band bottom 0.61 eV above r²SCAN's, whose gap is 3.60 eV with the supercell's settings. Unless it is said below, a deep level stays put while those edges move, so its depth changes by that edge's shift.", "The defect's levels aren't settled, since at a charge of +2, 0 and −2 the whole cell rearranged. Started from the same rearrangement, the perfect supercell falls by 0.77 eV in PBEsol, so at the search's rough settings the crystal itself isn't stable.", "These further numbers aren't settled. States at a charge of 0 and −2 aren't counted, since the whole cell rearranged. If they are counted, then by r²SCAN's own states, at 0 and −2, (0/−2) lies 0.19 eV above the valence-band top. A carrier in a wide orbital is counted from its band edge there, and moves with it from r²SCAN to HSE06. The energy of so spread a hole depends on the cell. At its one k-point, the perfect crystal's highest filled level lies 0.05 eV below the valence-band top. A rearranged cell's energy may include the 0.77 eV that the perfect supercell gains too. The formation energy in mid-gap is then −1.79 eV, under the conditions of growth that favour the defect most.", "The remaining notes are on the crystal's structure and ground state.", "The crystal lies 80 meV per atom above another structure of this formula, one from OQMD in space group C2/c."]}, "run_times": {"this_property": ["Our DFT code, r²SCAN single point (3 atoms, 245 k-points): 4 s on 4 vCPUs (AMD EPYC).", "Our DFT code, HSE06 single point with band energies (3 atoms, 128 k-points, bands at 3 k-points): 8 s on 16 vCPUs (AMD EPYC).", "Our DFT code, r²SCAN single point with band energies (3 atoms, 600 k-points, bands at 4 k-points): 5 s on 4 vCPUs (AMD EPYC).", "Our DFT code, r²SCAN DFPT Γ-point phonons, permittivity and Born charges with their ground state (3 atoms, 245 k-points, 245-point k-mesh for the density and further k-points of its own for the field's response): 9 s on 4 vCPUs (AMD EPYC).", "pydefect, finite-size charge corrections, 5 runs: 2 to 3 s each on 4 vCPUs (AMD EPYC), summing to 11 s.", "Its runs, timed or not, include those on the perfect crystal, and any on an element, but not those behind its hull of competing phases."]}}